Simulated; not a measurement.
{"formula": "Ti3Cu2", "space_group": "I4/mmm", "property": "plasma frequency and Fermi velocity", "method": {"name": "r²SCAN", "program": "The DFT code and BoltzTraP2 26.3.1", "known_error": "In our tests on 28 metals, its plasma frequencies missed the measured ones by 13% in the median and were mostly too high, most of all in the magnets Fe and FeSn, at 1.7 and 2.6 times the measured."}, "notes": ["BoltzTraP2 interpolated the bands from 641 irreducible k-points. The sums over the Fermi surface are at 300 K, without spin–orbit coupling. The plasma frequency is Drude's, unscreened. All electrons are taken to have one mean free path λ, which isn't calculated. Correlations that make electrons heavier are left out."], "values": {"plasma_frequency_eV": 3.83, "rms_fermi_velocity_1e5_m_per_s": 2.64, "resistivity_times_mean_free_path_1e-16_ohm_m2": 9.71, "lowest_plasma_frequency_eV": 2.98, "highest_plasma_frequency_eV": 4.19, "resistivity_times_mean_free_path_along_best_axis_1e-16_ohm_m2": 8.0, "resistivity_times_mean_free_path_along_worst_axis_1e-16_ohm_m2": 17.0}, "structure": {"cell": {"a": 3.081, "c": 15.528}, "sites": [["Ti", "2a", 0, 0, 0], ["Ti", "4e", 0, 0, 0.3847], ["Cu", "4e", 0, 0, 0.2086]], "relaxed_in": "r²SCAN", "starting_structure": "a calculated one from the Alexandria database"}, "ground_state": {"method": "r²SCAN", "program": "dft", "energy_above_hull_meV_per_atom": 56, "magnetic_order": "none"}, "notes_on_the_results": {"notes": ["The plasma frequency is 4.19 eV in the ab plane and 2.98 along c, with a root mean square of 3.83. On their own k-mesh, these sums have 1.19 states per eV and atom at the Fermi level.", "The resistivity times λ is 8.00 × 10⁻¹⁶ Ω m² in the ab plane and 17.0 along c, with a harmonic mean of 9.71."]}, "run_times": {"this_property": ["r²SCAN single point with band energies, 4 runs (5 atoms, 675 k-points): from 9 s (bands at 108 k-points) to 14 s (bands at 320 k-points) on 4 vCPUs (AMD EPYC), summing to 48 s.", "r²SCAN single point with band energies (5 atoms, 675 k-points, bands at 641 k-points): 8 s on 16 vCPUs (AMD EPYC).", "BoltzTraP2, band interpolation and Boltzmann transport, 3 runs (5 atoms, 4 bands): from 4 s (108 irreducible k-points) to 5 s (641 irreducible k-points) on 4 vCPUs (AMD EPYC), summing to 13 s.", "Together these used 6.2 vCPU-minutes."]}}